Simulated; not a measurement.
{"formula": "MgCrPd6", "space_group": "P4/mmm", "property": "electric field gradients and quadrupole couplings", "method": {"name": "r²SCAN", "program": "our DFT code", "known_error": "In our tests on 74 crystals, none a known magnet or with a U, 83 quadrupole couplings lay typically 10% from the measured ones, but small ones can be far off, and in four salts with nearly degenerate d orbitals Fe's Mössbauer splittings were mostly 1.6 to 3 times too large."}, "notes": ["The gradients are for atoms at rest. Vzz is the tensor's principal value of largest size. A coupling is the size of eQVzz/h, for the isotope's tabulated quadrupole moment Q (Stone, IAEA, INDC(NDS)-0833, 2021). A site's number counts its element's sites in the structure's order.", "The gradients are those of the magnetic state, whose order, uneven filling of the orbitals or slight distortion can give a site a gradient or an asymmetry that the structure's symmetry forbids. Where it makes a site's atoms differ, the largest is given. An NQR line leaves out the hyperfine field of that order, which would split it.", "The remaining notes are on the crystal's structure and ground state.", "r²SCAN can give a metal moments that are too large, or that the real one lacks, and can choose the wrong order."], "caution": "Some of these results are doubtful; see the notes after them.", "values": {"sites": {"Mg": {"Vzz_1e21_V_per_m2": 0.07, "asymmetry": 0.0, "Vzz_axis": "along c", "isotope": "25Mg", "quadrupole_coupling_size_MHz": 0.331, "highest_NQR_line_MHz": 0.099}, "Cr": {"Vzz_1e21_V_per_m2": 0.61, "asymmetry": 0.0, "isotope": "53Cr", "quadrupole_coupling_size_MHz": 2.21, "highest_NQR_line_MHz": 1.11}, "Pd1": {"Vzz_1e21_V_per_m2": -3.77, "asymmetry": 0.0, "isotope": "105Pd", "quadrupole_coupling_size_MHz": 60.1, "highest_NQR_line_MHz": 18.0}, "Pd2": {"Vzz_1e21_V_per_m2": -3.72, "asymmetry": 0.0, "isotope": "105Pd", "quadrupole_coupling_size_MHz": 59.4, "highest_NQR_line_MHz": 17.8}, "Pd3": {"Vzz_1e21_V_per_m2": -3.31, "asymmetry": 0.18, "isotope": "105Pd", "quadrupole_coupling_size_MHz": 52.8, "highest_NQR_line_MHz": 15.7}}}, "structure": {"cell": {"a": 3.907, "c": 7.838}, "sites": [["Mg", "1a", 0, 0, 0], ["Cr", "1b", 0, 0, 0.5], ["Pd", "1c", 0.5, 0.5, 0], ["Pd", "1d", 0.5, 0.5, 0.5], ["Pd", "4i", 0, 0.5, 0.2542]], "relaxed_in": "r²SCAN", "starting_structure": "a calculated one from the Alexandria database"}, "ground_state": {"method": "r²SCAN", "program": "our DFT code", "energy_above_hull_meV_per_atom": 0, "magnetic_order": "antiferromagnetic"}, "notes_on_the_results": {"notes": ["The gradient at Pd1, Pd2 and Pd3 is what is left of large parts that cancel. In our repeats of gradients over 0.3 × 10²¹ V/m² that passed our other checks, our DFT code's and VASP's sizes differed by over a quarter at 3 of 36 sites of Pd and 12 of 55 of Pt.", "At Cr, Pd1, Pd2 and Pd3, a coarser mesh of k-points may change the gradient by up to a quarter, or by 0.04 × 10²¹ V/m² where it is small."]}, "run_times": {"this_property": ["Our DFT code, r²SCAN single point with electric field gradients, 2 runs (16 atoms, spin-polarised): 23 s (392 k-points) and 71 s (800 k-points) on 16 vCPUs (AMD EPYC)."]}}